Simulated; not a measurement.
{"formula": "KBr", "space_group": "Fm-3m", "property": "the electronic and static permittivities, Born charges and optical vibrations at Γ", "method": {"name": "the dielectric response, starting from the crystal as relaxed in r²SCAN0", "program": "our DFT code", "run_in": "r²SCAN0", "as_run": ["Our DFT code calculated the response to a field and the vibrations at Γ by perturbation theory in r²SCAN0, for the relaxed crystal."], "by_quantity": ["birefringence: r²SCAN0, of the electrons alone, at long wavelengths; in size", "refractive index: r²SCAN0, of the electrons alone, at long wavelengths"], "in_general": "Perturbation theory gives the electronic permittivity and, except in most magnets, the Born charges. Where it can't take the ground state's functional, another stands in. Harmonic vibrations give the ions' part. Against measurements, r²SCAN's electronic permittivity was typically 5% off (HSE06's 2%), at worst 31% high or 66% low, and the top frequency 3%. Across 120 crystals, r²SCAN's static permittivity was typically 4% off below 20, and 21% above. Our DFT code gives the electrons' response and force constants. A repeat uses VASP. Our own scripts take slopes where runs give only forces or Berry phases, impose symmetry and sum rules, find the modes, and apply Gonze and Lee's formulas."}, "notes": ["Our DFT code calculated the response to a field and the vibrations at Γ by perturbation theory in r²SCAN0, for the relaxed crystal."], "values": {"electronic_permittivity": 2.37, "static_permittivity": 4.7, "refractive_index": 1.541, "birefringence": 0, "lowest_optical_vibration_at_Γ_in_cm⁻¹": 116, "highest_vibration_at_Γ_without_the_longitudinal_shift_in_cm⁻¹": 116, "highest_vibration_at_Γ_with_the_longitudinal_shift_in_cm⁻¹": 164}, "structure": {"cell": {"a": 6.598}, "sites": [["K", "4a", 0, 0, 0], ["Br", "4b", 0.5, 0.5, 0.5]], "relaxed_in": "r²SCAN0", "starting_structure": "a measured one from the Crystallography Open Database"}, "notes_on_the_results": {"notes": ["Electronic permittivity ε∞, with the ions held: 2.37. Well below the gap and above the vibrations, the mean gives a refractive index of 1.541.", "Born charges in e, as means over directions: K +1.11, Br −1.11.", "Static permittivity, with the ions free and the cell held: 4.73. The ions' part comes from the vibration at 116 cm⁻¹, whose kinetic energy is 67% K and 33% Br.", "Optical vibrations at Γ, without the longitudinal shift, in cm⁻¹: 116* (×3). Those marked * are infrared-active. With the field that a long polar wave brings, the highest frequency in any direction is 164 cm⁻¹."]}, "run_times": {"this_calculation": ["Our DFT code, r²SCAN0 DFPT Γ-point phonons with their ground state (2 atoms, 5×5×5 k-mesh): 16 s on 16 vCPUs (Intel Xeon).", "Our DFT code, r²SCAN0 single point (2 atoms, 4×4×4 k-mesh): 8 s on 16 vCPUs (Intel Xeon).", "Our DFT code, r²SCAN0 DFPT permittivity and Born charges with their ground state (2 atoms, 4×4×4 k-mesh): 7 s on 16 vCPUs (Intel Xeon).", "Together these used 8.3 vCPU-minutes."]}}